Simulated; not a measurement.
{"formula": "La2S3", "space_group": "Pnma", "property": "relaxed structure and ground state", "method": {"name": "PBE+D3", "program": "dft", "in_general": "The crystal is relaxed with density functional theory in a plane-wave PAW code, using PBE+D3, with spin. That is PBE, a GGA functional, with the D3(BJ) correction for dispersion forces. DFT starts from a learned potential's guess (PET-MAD or PET-OMat) where that lies near the starting structure, and from the starting structure too where the guess goes far. A few collinear magnetic orders are tried wherever a moment survives, and the relaxation keeps the starting symmetry unless such an order lowers it. All this is at 0 K, for perfectly ordered crystals, without zero-point energy, spin–orbit coupling or a Hubbard U."}, "structure": {"cell": {"a": 7.515, "b": 4.127, "c": 15.695}, "sites": [["La", "4c", 0.1443, 0.25, 0.2046], ["La", "4c", 0.2647, 0.25, 0.9558], ["S", "4c", 0.0091, 0.25, 0.3897], ["S", "4c", 0.1455, 0.25, 0.7799], ["S", "4c", 0.3709, 0.25, 0.567]], "relaxed_in": "PBE+D3", "starting_structure": "a measured one from the Crystallography Open Database", "before_relaxation": {"space_group": "Pnma", "cell": {"a": 7.66, "b": 4.22, "c": 15.95}, "sites": [["La", "4c", 0.146, 0.25, 0.204], ["La", "4c", 0.265, 0.25, 0.955], ["S", "4c", 0.009, 0.25, 0.391], ["S", "4c", 0.144, 0.25, 0.779], ["S", "4c", 0.371, 0.25, 0.566]]}}, "values": {"volume_Å3_per_atom": 24.34, "density_g_per_cm3": 5.1, "formation_energy_eV_per_atom": -2.299, "band_gap_eV": 0.95, "least_direct_gap_eV": 0.95, "magnetic_order": "none"}, "measured": ["Measured at an unlisted temperature: a = 7.660 Å, b = 4.220 Å and c = 15.950 Å (Materials Research Bulletin 4, 227, 1969; COD 1527122). The relaxed volume is 5.6% smaller. In the measured cell, the relaxed fractional coordinates put every atom within 0.03 Å of its measured place."], "notes_on_the_results": {"notes": ["Relaxed La₂S₃: space group Pnma, 20 atoms in the primitive cell, 24.34 Å³ per atom, 5.10 g/cm³", "Neighbours: La1 has 8 S at 2.85 to 3.12 Å. La2 has 7 S at 2.87 to 3.04 Å. S1 has 5 La at 2.87 to 3.12 Å. S2 has 5 La (2 at 2.85, 1 at 2.90 and 2 at 3.01 Å). S3 has 5 La (2 at 2.89, 1 at 2.98 and 2 at 2.99 Å).", "Formation energy: −2.299 eV per atom, from double hcp La (space group P6_3/mmc) and orthorhombic S₈ (space group Fddd).", "Magnetism: no moments survive from a start with parallel spins.", "Band gap (PBE+D3): 0.95 eV, direct, at Γ."]}, "run_times": {"this_calculation": ["PBE+D3 single point, 3 runs (20 atoms): from 14 s (80 k-points) to 46 s (16 k-points, spin-polarised) on 4 vCPUs (AMD EPYC), summing to 77 s.", "PBE+D3 relaxation (20 atoms, 16 k-points, 5 steps): 21 s on 4 vCPUs (AMD EPYC).", "PBE+D3 relaxation (20 atoms, 40 k-points, 2 steps): 20 s on 16 vCPUs (Intel Xeon).", "PBE+D3 single point with band energies (20 atoms, 60 k-points, bands at 86 k-points): 20 s on 16 vCPUs (AMD EPYC).", "PBE+D3 single point with band energies (20 atoms, 60 k-points, bands at 4 k-points): 11 s on 4 vCPUs (AMD EPYC).", "s-dftd3, D3 dispersion energies at several volumes (20 atoms): 1 s on 4 vCPUs (AMD EPYC).", "Together these used 18 vCPU-minutes."]}}